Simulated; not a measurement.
{"formula": "Zn2SeS", "space_group": "R3m", "property": "point defect", "of": {"defect": "Mn on Zn's site", "site": ["Zn", "3a", 0, 0, 0]}, "method": {"name": "r²SCAN supercell at one k-point, searched from several starting structures in PBEsol, corrected for its size, and set against HSE06's band edges", "program": "VASP 6.6.1, with our DFT code for the band edges and the permittivity, and pydefect 0.10.1 for the correction", "known_error": "Twenty-nine levels of Ti to Cu, nearly all in tetrahedral semiconductors, were 0.2 eV from measured ones on average, but both in gaps of over 3.5 eV were 0.8 too high; formation energies were 0.5 eV off for Schottky and Frenkel pairs, nearly all in halides, and a like calculation of neutral oxygen vacancies was 0.8 eV off."}, "notes": ["Where Mn has a partly filled d or f shell, its levels are less sure, since r²SCAN misplaces such a shell.", "The remaining notes are on the crystal's structure and ground state.", "The gap in r²SCAN is typically 20 to 30% too narrow, by our tests."], "caution": "Some of these results are doubtful; see the notes after them.", "values": {"host_band_gap_eV": 2.61, "stable_charges": [0], "transition_levels": [], "formation_energy_with_fermi_level_at_valence_band_top_eV": {"+2": 1.04, "+1": 0.38, "0": 0.27, "-1": 3.84}, "formation_energy_with_fermi_level_in_mid_gap_eV": 0.27, "growth_for_these_energies": {"favours_the_defect": "most", "chemical_potentials_from_elements_at_0_K_eV": {"Mn": -0.31, "Zn": -0.03}, "in_equilibrium_with": ["the phases into which the crystal would decompose, in its place", "solid ZnSe from the Materials Project", "solid MnS from the Materials Project"]}, "unpaired_electrons": {"0": 5}}, "structure": {"cell": {"a": 3.908, "c": 19.163}, "sites": [["Zn", "3a", 0, 0, 0], ["Zn", "3a", 0, 0, 0.4926], ["Se", "3a", 0, 0, 0.6207], ["S", "3a", 0, 0, 0.1216]], "relaxed_in": "r²SCAN", "starting_structure": "a calculated one from the Materials Project"}, "ground_state": {"method": "r²SCAN", "program": "our DFT code", "energy_above_hull_meV_per_atom": 13, "magnetic_order": "none"}, "notes_on_the_results": {"notes": ["Charges from +3 to −1 were calculated, in a supercell of 48 atoms whose images lie 10.3 Å apart. There, at one mean-value k-point, away from Γ, VASP relaxed 27 defect structures with PBEsol, and then, with r²SCAN, the best at each charge that the defect held. A relaxation stops, often at its first step in the second functional, once it is predicted to gain under 4 meV more in the first or 8 meV in the second, and that gain is counted. One that runs out of steps may have up to 50 meV left. The size correction (after Kumagai and Oba) uses a static permittivity of 9.0 to 9.1 by axis. Of two sites it is on the one that is lowest at a charge of +3, by 0.52 eV in PBEsol. Its other charges were started only there, and on another site its levels may differ.", "Aligned by the mean electrostatic potential, HSE06's valence-band top lies 0.36 eV below r²SCAN's, and its conduction-band bottom 0.22 eV above r²SCAN's, whose gap is 2.03 eV with the supercell's settings. Unless it is said below, a deep level stays put while those edges move, so its depth changes by that edge's shift.", "The defect is neutral at every Fermi level, with no level in the gap. No positive state was found to be stable in the gap (though the crossing (+1/0) lies only 0.11 eV inside the valence band).", "At a charge of 0, with five unpaired electrons and 96% of the atoms' spin on one Mn, it has 1 S at 2.38 Å and 3 Se at 2.50 Å, where Zn had 1 S at 2.33 Å and 3 Se at 2.42 Å.", "These energies put the crystal 13 meV per atom above its competing phases of other formulas, which is within the functional's error, so it is taken as level with them, which narrows the chemical potentials' range or fixes them.", "Elemental Mn is taken as antiferromagnetic, body-centred cubic δ-Mn. That came out below α-Mn, the real form at room temperature, in the collinear magnetic orders that we calculated.", "At a charge of +2, +1 and −1, where it isn't stable, the last carriers may be the band's own, which only so small a cell holds near the defect. Only the nearest neighbours are listed, so longer bonds may be left out. HSE06 often makes so wide a gap too narrow, by a few tenths of an eV or, in the widest, by over 2 eV, so levels may lie further from one edge or both than is given, and one just inside the true gap may be missed. The edges' error also passes into the formation energies of charged states, and of those with a shallow or localised carrier.", "Another form of this crystal is 3 meV per atom lower, so this one may be unstable to a distortion that this supercell can't hold."]}, "run_times": {"this_property": ["Our DFT code, r²SCAN single point (4 atoms, 108 k-points): 5 s on 4 vCPUs (AMD EPYC).", "Our DFT code, HSE06 single point (4 atoms, 108 k-points): 12 s on 16 vCPUs (AMD EPYC).", "Our DFT code, r²SCAN single point with band energies (4 atoms, 256 k-points, bands at 4 k-points): 6 s on 4 vCPUs (AMD EPYC).", "Our DFT code, r²SCAN DFPT Γ-point phonons, permittivity and Born charges with their ground state (4 atoms, 196 k-points, further k-points of its own for the field's response): 41 s on 4 vCPUs (AMD EPYC).", "pydefect, finite-size charge corrections, 27 runs: 2 to 4 s each on 4 vCPUs (AMD EPYC), summing to 70 s.", "Its runs, timed or not, include those on the perfect crystal, and any on an element, but not those behind its hull of competing phases."]}}